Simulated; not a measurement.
{"formula": "Cu4Zr7S16", "space_group": "R3m", "property": "spin–orbit splittings at the band edges", "method": {"name": "r²SCAN with spin–orbit coupling", "program": "dft", "known_error": "In our tests on 11 semiconductors with no atom heavier than tellurium, r²SCAN's split-off energies were typically 5% under the measured ones (in Carrier and Wei, arXiv:cond-mat/0403409), while its gaps are usually too narrow, and its spin splittings have had only one test against measurement (Sakano et al., arXiv:1205.3005)."}, "notes": ["The bands, and so the gap, were made self-consistent with spin–orbit coupling, with no atom moved.", "The remaining notes are on the crystal's structure and ground state.", "r²SCAN puts Cu's and Ag's filled d levels too high, so such a compound's gap is typically 0.6 to 1.1 eV too narrow, and can close."], "structure": {"cell": {"a": 7.424, "c": 35.788}, "sites": [["Cu", "3a", 0, 0, 0], ["Cu", "3a", 0, 0, 0.119], ["Cu", "3a", 0, 0, 0.2866], ["Cu", "3a", 0, 0, 0.6202], ["Zr", "3a", 0, 0, 0.8099], ["Zr", "9b", 0.1616, 0.8384, 0.3891], ["Zr", "9b", 0.1676, 0.8324, 0.8931], ["S", "3a", 0, 0, 0.1845], ["S", "3a", 0, 0, 0.4304], ["S", "3a", 0, 0, 0.6838], ["S", "3a", 0, 0, 0.9341], ["S", "9b", 0.1612, 0.8388, 0.7658], ["S", "9b", 0.1678, 0.8322, 0.2642], ["S", "9b", 0.1694, 0.8306, 0.0176], ["S", "9b", 0.1743, 0.8257, 0.5178]], "relaxed_in": "r²SCAN", "starting_structure": "a guess, made by putting other elements into another crystal's structure, and relaxing or resizing it with learned potentials"}, "values": {"r²SCAN_gap_without_the_coupling_eV": 0.46, "r²SCAN_gap_with_the_coupling_eV": 0.44, "valence_top_at": "Γ", "conduction_bottom_at": "Γ", "valence_spin_splitting_meV": 0, "valence_spin_splitting_coefficient_α_eV_Å": "under 0.05", "conduction_spin_splitting_meV": 0, "conduction_spin_splitting_coefficient_α_eV_Å": "under 0.05"}, "ground_state": {"method": "r²SCAN", "program": "dft", "energy_above_hull_meV_per_atom": 0, "magnetic_order": "none"}, "notes_on_the_results": {"notes": ["Without the coupling, neither edge is a threefold level that lies clear of the other bands, so no split-off energy is given.", "Spins at the valence edge: the band's two branches lie within 1 meV of each other. Near Γ they have no splitting that is linear in k, or one with a coefficient under 0.05 eV Å.", "Spins at the conduction edge: the band's two branches lie within 1 meV of each other. Near Γ they have no splitting that is linear in k, or one with a coefficient under 0.05 eV Å. The fit gives about 0.021, which is too small to be resolved here."]}, "run_times": {"this_property": ["r²SCAN+SOC single point with band energies (27 atoms, 32 k-points, with a search for the band edges over many further k-points): 1.9 min on 16 vCPUs (AMD EPYC)."]}}